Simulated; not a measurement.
{"formula": "TiVI6", "space_group": "P-31m", "property": "Bader charges", "method": {"name": "r²SCAN+U+rVV10 (U = 1.4 eV on Ti and 1 eV on V), with Bader's analysis of the density", "program": "our DFT code", "known_error": "In our tests on over 100 crystals, our DFT code's and VASP's mean charges of an element differed by 0.01 e in the median, and by about 0.3 e at most, in perchlorates, where our DFT code's match a calculation with all the electrons."}, "notes": ["A Bader charge is not an oxidation state: in a salt it's usually smaller, and in an alloy it also counts how the atoms share the space.", "Our own script averages the atoms' charges, and gives any maximum of the density on a bond between two like atoms of a non-metal or metalloid to those atoms.", "The values leave out spin–orbit coupling.", "The remaining notes are on the crystal's structure and ground state.", "In our tests on five chlorides and bromides, the gap in r²SCAN with a U was up to 1.5 eV too narrow.", "r²SCAN+U+rVV10 can choose the wrong magnetic order, or give one to a crystal that really has none."], "values": {"mean_charges_e": {"Ti": 1.74, "V": 1.24, "I": -0.5}, "mean_basin_volumes_Å3": {"Ti": 10.4, "V": 12.4, "I": 44.2}}, "structure": {"cell": {"a": 7.094, "c": 6.616}, "sites": [["Ti", "1a", 0, 0, 0], ["V", "1b", 0, 0, 0.5], ["I", "6k", 0.3161, 0, 0.2442]], "relaxed_in": "r²SCAN+U+rVV10 (U = 1.4 eV on Ti and 1 eV on V)", "starting_structure": "a calculated one, made by putting other elements into a structure from the Materials Project or the Crystallography Open Database and relaxing it with the learned potential PET-OMat"}, "ground_state": {"method": "r²SCAN+U+rVV10", "program": "our DFT code", "energy_above_hull_meV_per_atom": 11, "magnetic_order": "antiferromagnetic"}, "run_times": {"this_property": ["Our DFT code, r²SCAN+U+rVV10 single point with Bader charges (16 atoms, 75 k-points, spin-polarised): 22 s on 16 vCPUs (AMD EPYC)."]}}